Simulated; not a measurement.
{"formula": "Li4FeWTe2O12", "space_group": "P1", "property": "magnetic ground state among collinear orders", "method": {"name": "r²SCAN+U (U = 2.5 eV on Fe and 3 eV on W)", "program": "dft", "known_error": "On oxides and halides with a U in our tests, it told rightly whether a magnet has a net moment or is an antiferromagnet in 158 of 184, missed measured ordered moments by 0.3 μB on average, and gave an order to 10 of 11 that really have none. Its competing phases and elements may have used any of our builds. Put on one zero, their energies agreed within 0.13 meV per atom in nine of ten, but about one magnetic run in fifty ended in another state."}, "notes": ["The moments are spins alone, and a site's is that within a sphere whose radius is about 0.4 of its atom's shortest bond. That holds only a third to three quarters of a 4d or 5d ion's spin.", "A label such as O1 counts that element's sites, in the structure's order.", "The values with spin–orbit coupling rest on a further run, with no atom moved and the spins started along c. All the others leave it out.", "The gap in r²SCAN+U may be too narrow, but a U on Mo or W can also open a gap in a crystal that is really a metal.", "The magnetic orders were compared without spin–orbit coupling, which is strong on W, and can change which is lowest."], "caution": "Some of these results are doubtful; see the notes after them.", "structure": {"cell": {"a": 5.089, "b": 5.376, "c": 7.392, "alpha": 85.28, "beta": 89.96, "gamma": 89.69}, "sites": [["Li", "1a", 0, 0, 0], ["Li", "1a", 0.0051, 0.0257, 0.5337], ["Li", "1a", 0.5009, 0.3673, 0.9458], ["Li", "1a", 0.5087, 0.4736, 0.521], ["Fe", "1a", 0.0039, 0.4408, 0.7284], ["W", "1a", 0.5055, 0.916, 0.233], ["Te", "1a", 0.0053, 0.4232, 0.2273], ["Te", "1a", 0.5001, 0.9195, 0.731], ["O", "1a", 0.1271, 0.4015, 0.9857], ["O", "1a", 0.1825, 0.0997, 0.2922], ["O", "1a", 0.2017, 0.7427, 0.6564], ["O", "1a", 0.3152, 0.2219, 0.6671], ["O", "1a", 0.3258, 0.5949, 0.2868], ["O", "1a", 0.3775, 0.923, 0.9814], ["O", "1a", 0.6312, 0.9163, 0.4756], ["O", "1a", 0.6702, 0.6061, 0.7792], ["O", "1a", 0.6984, 0.2302, 0.1605], ["O", "1a", 0.8044, 0.0996, 0.7849], ["O", "1a", 0.8254, 0.7347, 0.1575], ["O", "1a", 0.8797, 0.4058, 0.4686]], "relaxed_in": "r²SCAN+U (U = 2.5 eV on Fe and 3 eV on W)", "starting_structure": "a calculated one from the Alexandria database"}, "values": {"magnetic_order": "antiferromagnetic", "kind_of_order_is_decided_in_this_method": true, "net_moment_μB_per_formula_unit": 0.0, "site_moments_μB": {"Fe": [3.97, -3.97], "W": [0.4, -0.4], "O1": [0.08, -0.08], "O3": [0.09, -0.09], "O4": [0.05, -0.05], "O8": [0.08, -0.08], "O10": [0.04, -0.04], "O12": [0.06, -0.06]}, "with_spin_orbit": {"sizes_of_spin_moments_μB": {"Fe": 3.97, "W": 0.38}}, "without_it_on_the_same_k_points": {"sizes_of_spin_moments_μB": {"Fe": 3.97, "W": 0.4}}, "list_of_orders": [{"order": "the ground state's order (spins opposed in all of the Fe–Fe pairs at 5.09 Å, all at 5.38 Å and none at 7.39 Å)", "energy_meV_per_magnetic_atom": -5.6}, {"order": "parallel spins on Fe with W opposed", "energy_meV_per_magnetic_atom": 0}, {"order": "spins opposed in all of the Fe–Fe pairs at 5.09 Å, all at 5.38 Å and half at 7.39 Å", "energy_meV_per_magnetic_atom": 19.5}, {"order": "spins opposed in all of the Fe–Fe pairs at 5.09 Å, none at 5.38 Å and half at 7.39 Å", "energy_meV_per_magnetic_atom": 20}]}, "ground_state": {"method": "r²SCAN+U", "program": "dft", "energy_above_hull_meV_per_atom": 66}, "notes_on_the_results": {"notes": ["By their coarse meshes of k-points, the list's energies can be several meV off.", "Spins are opposed in all of the Fe–Fe pairs at 5.09 Å and in all at 5.38 Å. The spins form alternating (110) layers, 3.7 Å apart.", "This is the lowest state found from 24 collinear starts. The list's distances and energies, per Fe, are from rougher runs with fewer k-points, on the structure relaxed from parallel spins. With the two compared states relaxed and with the full k-points, this state lies 16.0 meV per Fe below the state whose large Fe spins are parallel. The list leaves out further states, from +19.9 up.", "This order ends lower than in the list, after a relaxation that shifts atoms by up to 0.08 Å.", "The electrons with a U may settle in several states, and this is the lowest that a search found in this cell."]}}